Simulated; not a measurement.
{"material": "amorphous Ge₂₄Se₆₂Te₁₄", "nominal_atomic_percent": {"Ge": 24.0, "Se": 62.0, "Te": 14.0}, "how_its_cells_were_made": "A learned potential (a NEP) cooled 6 melts of about 100 atoms (starting temperature 1200 K) at 0.7 K/ps, under 0.3 GPa, and another, PET-MAD, annealed them. VASP, in r²SCAN+rVV10 without spin, then relaxed each glass's atoms and volume at 0 K. The melts were cooled under a load, which was chosen to bring six trial glasses near their measured densities. So fast a quench leaves more disorder than a real glass has, and the composition may really crystallise or unmix.", "cell": "Number 4 of 6. One cell's values scatter about the glass's.", "atoms_in_the_cell": {"Ge": 24, "Se": 62, "Te": 14}, "structure": {"method": "A learned potential's quench, last relaxed in r²SCAN+rVV10 by our DFT code.", "cubic_cell_side_angstrom": 14.609, "positions_angstrom": {"Ge": [[2.52, 6.55, 3.92], [14.29, 0.84, 14.21], [5.33, 6.44, 1.78], [1.59, 1.78, 6.3], [3.55, 9.36, 1.78], [7.13, 3.42, 1.98], [14.0, 8.75, 8.82], [5.41, 8.5, 8.82], [10.88, 8.42, 6.89], [10.72, 7.71, 10.27], [6.08, 0.06, 2.86], [10.83, 5.14, 12.82], [6.87, 13.75, 13.97], [4.4, 0.5, 12.73], [0.22, 4.64, 4.53], [14.19, 9.16, 13.85], [9.86, 2.0, 7.28], [10.33, 8.71, 13.72], [5.34, 0.18, 5.83], [2.81, 10.96, 8.95], [1.2, 7.35, 11.84], [9.91, 3.38, 3.51], [9.31, 2.78, 10.57], [6.0, 11.41, 7.11]], "Se": [[10.86, 1.89, 5.12], [0.47, 10.82, 8.32], [3.68, 9.21, 10.29], [6.61, 8.18, 2.79], [4.56, 13.17, 14.07], [6.14, 13.65, 7.77], [13.22, 7.67, 6.84], [0.52, 2.3, 4.24], [6.98, 10.28, 8.94], [10.69, 6.59, 0.09], [7.4, 0.63, 4.72], [10.22, 0.95, 11.82], [3.52, 7.33, 0.53], [9.18, 2.32, 1.49], [10.38, 10.72, 7.44], [1.44, 13.97, 6.43], [12.15, 5.97, 11.06], [12.64, 0.55, 1.27], [11.78, 4.68, 2.86], [12.56, 5.21, 5.02], [7.03, 10.64, 5.13], [3.7, 10.86, 6.75], [1.72, 5.77, 6.02], [2.69, 8.92, 3.93], [1.68, 2.95, 10.07], [14.45, 6.8, 13.73], [13.51, 0.54, 9.85], [2.35, 11.15, 0.82], [10.16, 14.33, 7.9], [0.85, 5.68, 2.48], [13.02, 13.4, 11.42], [4.34, 13.51, 4.05], [1.8, 1.15, 0.68], [0.2, 13.55, 12.89], [10.0, 7.88, 4.76], [12.14, 10.09, 13.13], [5.8, 10.08, 1.68], [6.51, 5.01, 0.32], [0.54, 6.86, 9.61], [6.22, 6.4, 9.56], [12.09, 9.63, 9.89], [10.86, 3.45, 8.88], [7.56, 2.71, 7.33], [9.23, 9.94, 0.85], [7.64, 13.47, 1.58], [8.47, 12.33, 12.93], [3.05, 5.81, 12.1], [9.02, 8.5, 11.74], [4.54, 5.3, 3.72], [2.83, 2.17, 13.44], [5.19, 2.04, 1.95], [7.85, 4.5, 4.01], [9.57, 7.07, 8.32], [4.46, 14.59, 10.41], [7.21, 2.15, 9.6], [8.68, 4.59, 11.98], [1.24, 9.7, 12.22], [4.74, 7.92, 6.63], [6.67, 1.3, 12.97], [13.83, 2.77, 12.81], [11.69, 3.14, 13.83], [3.32, 4.7, 10.06]], "Te": [[0.95, 13.4, 3.98], [4.12, 2.4, 6.52], [0.21, 3.21, 8.04], [12.07, 8.67, 3.4], [14.57, 10.54, 1.4], [9.31, 11.68, 5.37], [12.84, 12.94, 4.18], [10.9, 13.67, 0.02], [2.3, 13.34, 9.94], [12.75, 14.18, 7.65], [9.13, 13.51, 10.71], [11.13, 11.37, 1.78], [13.36, 10.35, 5.12], [6.2, 5.78, 7.04]]}}, "density": {"method": "The volume that VASP's r²SCAN+rVV10 gave after the learned potential's quench.", "known_error": "It was about 4% under the measured density in 32 chalcogenide glasses and films.", "g_per_cm3": 4.49}, "thermal_conductivity": {"method": "Calculated by the harmonic theory of Allen and Feldman, in r²SCAN+rVV10 without spin, by our plane-wave PAW DFT code. That relaxed the cell's atoms again at its volume, to 0.003 eV/Å, and found its force constants by perturbation theory, at 300 eV and Γ. They were interpolated to 4×4×4 wavevectors, with the long-ranged forces of the Born charges. A mode's diffusivity sums its couplings to the others by the heat flux, and we gave that sum's delta function a Gaussian's standard deviation of 0.37 meV, which is four spacings of the lower half of the modes. The modes have Bose–Einstein statistics, and the structure is frozen at every temperature. Anharmonicity, the long free paths of sound waves, any electrons' heat and a film's interfaces are left out.", "known_error": "It usually reads low, and it failed its check on changes. For about 35 chalcogenide glasses and films at room temperature, it gave a median of about 0.75 of the measured value, and 0.6 to 1.15 for eight in ten. Most bulk selenides read about 0.7, as did Ge₂Sb₂Te₅, the best-measured film, while one laboratory's films and two Te-rich glasses mostly read high. It followed the changes among bulk Ge–Ga–Se glasses, but among like tellurides it did worse than assuming none. Other temperatures are unchecked, and many such glasses soften or crystallise below 600 K.", "at_300_k_w_per_m_k": 0.136, "along_x_y_and_z_at_300_k_w_per_m_k": [0.148, 0.127, 0.133], "by_temperature_w_per_m_k": {"100 K": 0.123, "150 K": 0.13, "200 K": 0.134, "250 K": 0.135, "300 K": 0.136, "400 K": 0.137, "500 K": 0.138, "600 K": 0.138}}, "dielectric_response": {"method": "Perturbation theory in r²SCAN+rVV10 by our DFT code, on one shifted k-point, with the ions' part from the harmonic modes at Γ. One soft mode can dominate that part in a cell.", "known_error": "These weren't checked against measurements, and defect levels in a quenched cell's gap can inflate them. In 99 chalcogenide cells the electronic constant was a median 6% above that of a method in VASP, and the static one 9%.", "electronic_dielectric_constant": 7.5, "static_dielectric_constant": 10.0, "mean_born_charges_e": {"Ge": 2.43, "Se": -1.02, "Te": 0.33}}, "run_times": ["r²SCAN+rVV10 relaxation, perturbation theory with a field and Allen–Feldman sums in our DFT code (100 atoms): 1,070 s on 16 vCPUs (AMD EPYC)."]}